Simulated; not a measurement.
{"formula": "La3Cu4Si4", "space_group": "Immm", "property": "electric field gradients and quadrupole couplings", "method": {"name": "r²SCAN", "program": "dft", "known_error": "In our tests on 74 crystals, 83 quadrupole couplings of various elements lay typically 10% from the measured ones, and within 25% four times in five, though small ones can be far off."}, "notes": ["The gradients are for atoms at rest. Vzz is the tensor's principal value of largest size. A coupling is the size of eQVzz/h, for the isotope's tabulated quadrupole moment Q (Stone, IAEA, INDC(NDS)-0833, 2021). A site's number counts its element's sites in the structure's order."], "caution": "Some of these results are doubtful; see the notes after them.", "values": {"sites": {"La1": {"Vzz_1e21_V_per_m2": 5.84, "asymmetry": 0.16, "isotope": "139La", "quadrupole_coupling_size_MHz": 29.1, "highest_NQR_line_MHz": 6.21}, "La2": {"Vzz_1e21_V_per_m2": 6.71, "asymmetry": 0.58, "isotope": "139La", "quadrupole_coupling_size_MHz": 33.4, "highest_NQR_line_MHz": 6.91}, "Cu": {"Vzz_1e21_V_per_m2": -2.28, "asymmetry": 0.39, "Vzz_axis": "at 36° to its shortest bond (to Cu)", "isotope": "63Cu", "quadrupole_coupling_size_MHz": 12.1, "highest_NQR_line_MHz": 6.21}, "Si1": {"Vzz_1e21_V_per_m2": -2.03, "asymmetry": 0.65}, "Si2": {"Vzz_1e21_V_per_m2": -2.88, "asymmetry": 0.93}}}, "structure": {"cell": {"a": 4.366, "b": 6.711, "c": 14.359}, "sites": [["La", "2a", 0, 0, 0], ["La", "4j", 0.5, 0, 0.3634], ["Cu", "8l", 0, 0.3176, 0.3389], ["Si", "4h", 0, 0.1775, 0.5], ["Si", "4i", 0, 0, 0.2145]], "relaxed_in": "r²SCAN", "starting_structure": "a guess, made by putting other elements into a known structure and scaling its cell"}, "ground_state": {"method": "r²SCAN", "program": "dft", "energy_above_hull_meV_per_atom": 93, "magnetic_order": "none"}, "notes_on_the_results": {"notes": ["By Löwdin's projections, Cu's d orbitals hold 9.70 electrons, and dxy + dx²−y² − (dxz + dyz)/2 − dz² is +0.01, with z along the axis of Vzz. These counts move charge from anions to cations, so they compare only between sites with like neighbours, and to about 0.03 electron. A positive imbalance makes Vzz more positive, but uneven p orbitals, which aren't counted, often outweigh it.", "At La1, La2, Si1 and Si2, a coarser mesh of k-points may change the gradient by up to a quarter, or by 0.04 × 10²¹ V/m² where it is small.", "Where the asymmetry is near 1, Vzz's sign and axis say little.", "The remaining notes are on the crystal's structure and ground state.", "The crystal lies 93 meV per atom above another structure of this formula, one from Alexandria in space group Immm too but with its atoms arranged differently."]}, "run_times": {"this_property": ["r²SCAN single point with electric field gradients (11 atoms, 960 k-points): 14 s on 16 vCPUs (AMD EPYC).", "r²SCAN single point with electric field gradients (11 atoms, 432 k-points): 28 s on 4 vCPUs (Intel Xeon).", "r²SCAN single point (11 atoms, 432 k-points): 42 s on 4 vCPUs (Intel Xeon).", "Together these used 8.4 vCPU-minutes."]}}